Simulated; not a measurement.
{"formula": "GeS2", "space_group": "Fdd2", "property": "point defect", "of": {"defect": "S vacancy", "site": ["S", "16b", 0.0596, 0.3716, 0.8174]}, "method": {"name": "r²SCAN+rVV10 supercell at one k-point, searched from several starting structures in PBEsol, corrected for its size, and set against HSE06's band edges", "program": "VASP 6.6.1, with our DFT code for the band edges and the permittivity, and pydefect 0.10.1 for the correction", "known_error": "Seven anion vacancies' levels were 0.6 eV from measured ones on average; formation energies were 0.5 eV off for Schottky and Frenkel pairs, nearly all in halides, and a like calculation of neutral oxygen vacancies was 0.8 eV off."}, "notes": ["Charges from +2 to −2 were calculated, in a supercell of 54 atoms whose images lie 11.8 Å apart. There, at one mean-value k-point, away from Γ, VASP relaxed 16 defect structures with PBEsol, and then, with r²SCAN+rVV10, the best at each charge that the defect held. A relaxation stops, often at its first step in the second functional, once it is predicted to gain under 4 meV more in the first or 8 meV in the second, and that gain is counted. One that runs out of steps may have up to 50 meV left. The size correction (after Kumagai and Oba) uses a static permittivity of 5.3 to 8.5 by axis. Of three sites it is on the one that is lowest at a charge of +2, by 0.46 and 0.49 eV in PBEsol. Its other charges were started only there, and on another site its levels may differ.", "Only the nearest neighbours are listed, so longer bonds may be left out.", "The remaining notes are on the crystal's structure and ground state.", "The gap in r²SCAN+rVV10 is typically 20 to 30% too narrow, by our tests."], "caution": "Some of these results are doubtful; see the notes after them.", "structure": {"cell": {"a": 11.761, "b": 22.524, "c": 6.886}, "sites": [["Ge", "8a", 0, 0, 0], ["Ge", "16b", 0.1242, 0.1124, 0.2664], ["S", "16b", 0.0498, 0.4258, 0.3033], ["S", "16b", 0.0596, 0.3716, 0.8174], ["S", "16b", 0.0908, 0.2712, 0.4115]], "relaxed_in": "r²SCAN+rVV10", "starting_structure": "a calculated one from the Materials Project"}, "values": {"stable_charges": null, "transition_levels": null, "formation_energy_with_fermi_level_at_valence_band_top_eV": null, "formation_energy_with_fermi_level_in_mid_gap_eV": null}, "ground_state": {"method": "r²SCAN+rVV10", "program": "our DFT code", "energy_above_hull_meV_per_atom": 6, "magnetic_order": "none"}, "notes_on_the_results": {"notes": ["The band edges are HSE06's, by our DFT code, 3.5 eV apart. Aligned by the mean electrostatic potential, HSE06's valence-band top lies 0.46 eV below r²SCAN+rVV10's, and its conduction-band bottom 0.31 eV above r²SCAN+rVV10's, whose gap is 2.75 eV with the supercell's settings. Unless it is said below, a deep level stays put while those edges move, so its depth changes by that edge's shift.", "The defect's levels aren't settled, since at a charge of +1 the whole cell rearranged. Started from the same rearrangement, the perfect supercell gains nothing that matters in PBEsol, so the rearrangement is the defect's own, and reaches too far for this cell.", "The study goes on without counting those runs of the defect, so none of the numbers below is settled. As the Fermi level rises through the gap, the defect's charge goes from +2 to 0, then −1, then −2. (+2/0) lies 0.89 eV above the valence-band top and 2.64 eV below the conduction-band bottom. It takes more than one electron at once (negative U), and there the charge +1 lies 0.36 eV higher with its electron self-trapped (and its self-interaction taken out). (0/−1) lies 2.43 eV above the valence-band top and 1.09 eV below the conduction-band bottom. (−1/−2) lies 2.80 eV above the valence-band top and 0.73 eV below the conduction-band bottom.", "At a charge of +2, one Ge atom nearby moves 1.1 Å away from the site, and then has 4 S at 2.20 to 2.46 Å, while one other Ge atom moves 0.7 Å away from the site. At a charge of 0, its 2 nearest Ge (at first 2.22 Å away) move about 0.2 Å inwards. At a charge of −1, with one unpaired electron and 62% of the atoms' spin on two Ge and one S, its 2 nearest Ge (at first 2.22 Å away) move by 0.1 to 0.5 Å inwards. At a charge of −2, its 2 nearest Ge (at first 2.22 Å away) move by up to 0.8 Å inwards.", "Formation energy, not settled: 0.93 eV with the Fermi level in mid-gap (−0.85 eV at the valence-band top and −0.89 eV at the conduction-band bottom), under the conditions of growth that favour the defect most, with a chemical potential, counted from the element at 0 K, of −0.59 eV for S, in equilibrium with elemental Ge. Under the conditions that favour it least, it costs 0.59 eV more. Where the energy is below zero, the defect would form until it had moved the Fermi level.", "At a charge of +1 the defect can capture a hole from the valence-band top, which frees 1.25 eV. Its luminescence isn't settled, since its levels aren't, so these numbers are only for information. The atoms then move, by 12.2 amu^½ Å in mass-weighted distance, and give 1.01 eV to phonons, so the emission peaks at 0.24 eV. Of that relaxation, 0.16 eV is the correction for the cell's size, mostly for the ions' polarisation beyond it. The motion and its forces are only those within the cell. By the forces that set off that motion, the phonons' mean energy is 19 meV, and so the Huang–Rhys factor is 52. That makes the band 0.33 eV wide at half its height in the cold, and 0.55 eV at 300 K. The two states' parabolas cross 0.01 eV up, which is the classical barrier to capture without light. Any error in HSE06's gap passes into these energies. This capture is at the level (+2/+1), 1.25 eV above the valence-band top and 2.28 eV below the conduction-band bottom. That isn't among the levels above, since the state at a charge of +1 misses being stable by 0.36 eV where it comes nearest. In that state the electron traps itself. 34% of its orbital is on one Ge, with 52% in all on four S nearby. The Ge's 4 bonds to S, of 2.20 to 2.46 Å, lengthen by between 0.03 and 0.70 Å. The Ge moves 0.28 Å relative to those neighbours. A bond breaks between one Ge and one S, which part from 2.46 to 3.17 Å.", "At a charge of +1 and 0 at least one starting structure didn't settle, or rearranged the whole cell, and is left out.", "These further numbers aren't settled. Another state at a charge of +1 isn't counted, since the whole cell rearranged. If it is counted, then by r²SCAN+rVV10's own states, at +2, +1, 0, −1 and −2, without the trapped one, the uncounted state at a charge of +1 misses being stable by 0.50 eV.", "The remaining notes are on the crystal's structure and ground state.", "The crystal lies 6 meV per atom above another structure of this formula, a measured one (COD 1528803) in space group I-42d."]}, "run_times": {"this_property": ["Our DFT code, r²SCAN single point, 2 runs (18 atoms): 12 s (20 k-points) and 33 s (96 k-points) on 4 vCPUs (AMD EPYC).", "Our DFT code, r²SCAN single point with band energies, 2 runs (18 atoms, 20 k-points): 18 s (bands at 55 k-points) and 19 s (bands at 37 k-points) on 16 vCPUs (AMD EPYC).", "Our DFT code, r²SCAN single point with band energies (18 atoms, 20 k-points, bands at 20 k-points): 23 s on 4 vCPUs (AMD EPYC).", "Our DFT code, HSE06 single point with band energies (18 atoms, 20 k-points, bands at 6 k-points): 3.6 min on 16 vCPUs (Intel Xeon).", "Our DFT code, r²SCAN single point with band energies (18 atoms, 63 k-points, bands at 4 k-points): 28 s on 4 vCPUs (Intel Xeon).", "Our DFT code, r²SCAN DFPT Γ-point phonons, permittivity and Born charges with their ground state (18 atoms, 32 k-points, further k-points of its own for the field's response): 3.5 min on 4 vCPUs (Intel Xeon 6975P-C).", "pydefect, finite-size charge corrections, 23 runs: 2 to 4 s each on 4 vCPUs (AMD EPYC), summing to 63 s.", "Its runs, timed or not, include those on the perfect crystal, and any on an element, but not those behind its hull of competing phases."]}}